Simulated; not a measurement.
{"formula": "CaFe6Ge6", "space_group": "P6/mmm", "property": "Bader charges", "method": {"name": "r²SCAN, with Bader's analysis of the density", "program": "our DFT code", "known_error": "In our tests on over 100 crystals, our DFT code's and VASP's mean charges of an element differed by 0.01 e in the median, and by about 0.3 e at most, in perchlorates, where our DFT code's match a calculation with all the electrons."}, "notes": ["Sites are numbered by element in the order of the structure's list, and are given only where an element's atoms differ by 0.05 e or more.", "A Bader charge is not an oxidation state: in a salt it's usually smaller, and in an alloy it also counts how the atoms share the space.", "Our own script averages the atoms' charges, and gives any maximum of the density on a bond between two like atoms of a non-metal or metalloid to those atoms.", "Electrons between the atoms, as in an electride, count as an atom's unless the density has a maximum there.", "The remaining notes are on the crystal's structure and ground state.", "r²SCAN puts the magnetic metals Cr, Fe and Co too low in energy beside many of their compounds, so one that has been made can seem unstable, most of all where that element is among its competing phases.", "r²SCAN can give a metal moments that are too large, or that the real one lacks, and can choose the wrong order."], "values": {"mean_charges_e": {"Ca": 1.28, "Fe": 0.15, "Ge": -0.37}, "charges_of_unlike_sites_e": {"Ge1": -0.58, "Ge2": -0.17, "Ge3": -0.34}, "mean_basin_volumes_Å3": {"Ca": 11.7, "Fe": 11.9, "Ge": 17.0}}, "structure": {"cell": {"a": 5.12, "c": 8.164}, "sites": [["Ca", "1a", 0, 0, 0], ["Fe", "6i", 0.5, 0, 0.2507], ["Ge", "2c", "1/3", "2/3", 0], ["Ge", "2d", "1/3", "2/3", 0.5], ["Ge", "2e", 0, 0, 0.3466]], "relaxed_in": "r²SCAN", "starting_structure": "a guess, made by putting other elements into another crystal's structure, and relaxing or resizing it with learned potentials"}, "ground_state": {"method": "r²SCAN", "program": "our DFT code", "energy_above_hull_meV_per_atom": 26, "magnetic_order": "antiferromagnetic"}, "run_times": {"this_property": ["Our DFT code, r²SCAN single point with Bader charges (13 atoms, 600 k-points, spin-polarised): 45 s on 16 vCPUs (AMD EPYC)."]}}